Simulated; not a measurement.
{"formula": "Mn2RhPt5", "space_group": "Pbam", "property": "plasma frequency and Fermi velocity", "method": {"name": "r²SCAN", "program": "The DFT code and BoltzTraP2 26.3.1", "known_error": "In our tests on 28 metals, its plasma frequencies missed the measured ones by 13% in the median and were mostly too high, most of all in the magnets Fe and FeSn, at 1.7 and 2.6 times the measured."}, "notes": ["BoltzTraP2 interpolated the bands from 7245 irreducible k-points. The sums over the Fermi surface are at 300 K, without spin–orbit coupling. The plasma frequency is Drude's, unscreened. All electrons are taken to have one mean free path λ, which isn't calculated. Correlations that make electrons heavier are left out.", "These are the figures of the magnetic order that is given, and can change much with that order.", "The remaining notes are on the crystal's structure and ground state.", "A non-collinear magnetic order, of which none was calculated, may be lower.", "r²SCAN can give a metal moments that are too large, or that the real one lacks, and can choose the wrong order."], "caution": "The crystal's structure or ground state is in some doubt; see the notes after the results.", "values": {"plasma_frequency_eV": 5.22, "rms_fermi_velocity_1e5_m_per_s": 4.7, "resistivity_times_mean_free_path_1e-16_ohm_m2": 9.23, "lowest_plasma_frequency_eV": 5.16, "highest_plasma_frequency_eV": 5.27, "resistivity_times_mean_free_path_along_best_axis_1e-16_ohm_m2": 9.0, "resistivity_times_mean_free_path_along_worst_axis_1e-16_ohm_m2": 9.5, "spin_polarisation_of_current_percent": 15}, "structure": {"cell": {"a": 5.506, "b": 11.014, "c": 3.888}, "sites": [["Mn", "4g", 0.2484, 0.1246, 0], ["Rh", "2b", 0, 0, 0.5], ["Pt", "2d", 0, 0.5, 0.5], ["Pt", "4g", 0.2485, 0.8771, 0], ["Pt", "4h", 0, 0.7516, 0.5]], "relaxed_in": "r²SCAN", "starting_structure": "a calculated one from the Alexandria database"}, "ground_state": {"method": "r²SCAN", "program": "dft", "energy_above_hull_meV_per_atom": 10, "magnetic_order": "ferromagnetic", "kind_of_order_is_decided_in_this_method": false}, "notes_on_the_results": {"notes": ["The plasma frequency is 5.27 eV along a, 5.24 along c and 5.16 along b, with a root mean square of 5.22.", "The resistivity times λ is 9.00 × 10⁻¹⁶ Ω m² along a, 9.22 along c and 9.50 along b, with a harmonic mean of 9.23.", "The mean plasma frequency is 3.96 eV for the majority spin and 3.41 eV for the minority spin, which add in squares. In these sums the two spins have 0.42 and 0.27 states per eV and atom, with root-mean-square velocities of 4.58 and 4.89 × 10⁵ m/s. With one relaxation time, the current's spin polarisation is 15%, in favour of the majority spin.", "The remaining notes are on the crystal's structure and ground state.", "The magnetic order is undecided, since the lowest states are too close to rank with confidence."]}, "run_times": {"this_property": ["r²SCAN single point with band energies, 59 runs (16 atoms, 432 k-points, spin-polarised): from 30 s (bands at 64 k-points) to 4.9 min (bands at 250 k-points) on 16 vCPUs, summing to 70 min.", "BoltzTraP2, band interpolation and Boltzmann transport, 5 runs (16 atoms, 26 bands): from 6 s (64 irreducible k-points) to 57 s (2,652 irreducible k-points) on 4 vCPUs (AMD EPYC), summing to 1.7 min.", "BoltzTraP2, band interpolation and Boltzmann transport (16 atoms, 26 bands, 7,245 irreducible k-points): 3.1 min on 32 vCPUs (Intel Xeon).", "Together these used 21 vCPU-hours."]}}